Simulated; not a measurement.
{"formula": "AuVO4", "space_group": "Cc", "property": "band gap under pressure", "method": {"name": "r²SCAN+rVV10, from cells of slightly less and more volume with the shape and atoms relaxed, at 0 K", "program": "dft", "known_error": "In our tests of r²SCAN on nine mostly stiff crystals without moments, the gap's dE/d ln V was on average 1.0 eV from the measured one and its dE/dP 7 meV per GPa, though a soft crystal's error per GPa can be many times that."}, "notes": ["Its molecules, chains or layers are only weakly bound to one another, so the modulus, and any slope per GPa, is rough.", "The slopes leave out spin–orbit coupling, which can change them.", "The remaining notes are on the crystal's structure and ground state.", "In our tests on compounds of Rh, Ir, Pd, Pt or Au with oxygen or a halogen, the gap in r²SCAN+rVV10 was typically 30 to 50% narrower than HSE06's, which may itself be too wide.", "With spin–orbit coupling a gap in r²SCAN+rVV10 is usually too narrow, so it needn't be nearer the real one than the gap without."], "caution": "Some of these results are doubtful; see the notes after them.", "structure": {"cell": {"a": 5.726, "b": 10.612, "c": 6.182, "beta": 106.97}, "sites": [["Au", "4a", 0, 0.1321, 0], ["V", "4a", 0.0937, 0.3377, 0.6253], ["O", "4a", 0.1041, 0.1894, 0.7401], ["O", "4a", 0.147, 0.3222, 0.3639], ["O", "4a", 0.3435, 0.0819, 0.1454], ["O", "4a", 0.3622, 0.4174, 0.7546]], "relaxed_in": "r²SCAN+rVV10", "starting_structure": "a calculated one from the Alexandria database"}, "values": {"gap_slope_with_pressure_meV_per_GPa": -17.2, "gap_slope_with_log_volume_eV": 0.39, "least_direct_gap_slope_with_log_volume_eV": 0.68, "hydrostatic_bulk_modulus_GPa": 22.6}, "ground_state": {"method": "r²SCAN+rVV10", "program": "dft", "energy_above_hull_meV_per_atom": 137, "band_gap_eV": 1.84, "band_gap_with_spin_orbit_eV": 1.7, "magnetic_order": "none"}, "notes_on_the_results": {"notes": ["With 2% less and more volume (steps of 0.02 in ln V), and the shape and atoms relaxed, the pressure changes by +0.49 and −0.41 GPa, which is a bulk modulus of 22.6 GPa. Each 1% of volume changes a by 0.01%, b by 0.38% and c by 0.55%, and the angles too.", "The r²SCAN+rVV10 gap changes by −8 meV when squeezed and by +8 meV when stretched, so dE/d ln V is 0.39 eV and dE/dP is −17.2 meV per GPa.", "The least direct gap changes by −16 meV when squeezed and by +12 meV when stretched, so its dE/d ln V is 0.68 eV and its dE/dP is −30.3 meV per GPa.", "A slope of under 1 eV in the volume is within the method's error, so even its sign is unsure."]}, "run_times": {"this_property": ["r²SCAN+rVV10 relaxation in a fixed cell, 9 runs (12 atoms, 240 k-points): from 8 s (1 step) to 45 s (7 steps) on 16 vCPUs, summing to 2.9 min.", "r²SCAN+rVV10 single point with band energies, 3 runs (12 atoms, 60 k-points): from 6 s (bands at 54 k-points) to 11 s (bands at 55 k-points) on 16 vCPUs, summing to 25 s.", "Together these used 53 vCPU-minutes."]}}